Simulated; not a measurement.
{"formula": "TaO2F", "space_group": "Cc", "property": "piezoelectric response", "method": {"name": "r²SCAN, from the Berry phases and stresses of strained cells, the Born charges and the vibrations at Γ, at 0 K", "program": "dft", "known_error": "In our tests of r²SCAN on three crystals like wurtzite, d₃₃ was 2 to 20% from the measured one, and a soft crystal's coefficients, or those whose electrons' and atoms' parts largely cancel, can be much further off."}, "notes": ["The coefficients are the independent ones of one domain, in Voigt's notation, with x along a and y in the plane of a and b. e is for a held strain, and d for a free crystal. Both change sign in the inverted crystal.", "The values leave out spin–orbit coupling.", "The remaining notes are on the crystal's structure and ground state.", "In a wide-gap oxide of Ti, V, Nb, Ta, Mo or W, the gap in r²SCAN is typically 0 to 15% below the measured edge of absorption, by our tests.", "With spin–orbit coupling a gap in r²SCAN is usually too narrow, so it needn't be nearer the real one than the gap without."], "caution": "Some of these results are doubtful; see the notes after them.", "values": {"largest_longitudinal_e_C_per_m2": null, "largest_longitudinal_d_pC_per_N": null, "largest_shear_d_pC_per_N": null, "size_of_hydrostatic_d_pC_per_N": null, "largest_longitudinal_g_mV_m_per_N": null, "largest_thickness_coupling_k2_percent": null, "largest_shear_thickness_coupling_k2_percent": null, "largest_clamped_film_e31f_C_per_m2": null, "largest_harvesting_figure_GPa": null, "e_C_per_m2": null, "d_pC_per_N": null}, "structure": {"cell": {"a": 9.372, "b": 5.57, "c": 5.584, "beta": 125.79}, "sites": [["Ta", "4a", 0, 0.2211, 0], ["O", "4a", 0.021, 0.0282, 0.7478], ["O", "4a", 0.2474, 0.2922, 0.2594], ["F", "4a", 0.4743, 0.0235, 0.7544]], "relaxed_in": "r²SCAN", "starting_structure": "a guess, made by putting other elements into another crystal's structure, and relaxing or resizing it with learned potentials"}, "ground_state": {"method": "r²SCAN", "program": "dft", "energy_above_hull_meV_per_atom": 38, "magnetic_order": "none"}, "notes_on_the_results": {"notes": ["The numbers that follow are only as calculated, and are too unsure to count as results. A small error in the forces would change the coefficients e by more than a quarter, mostly through the vibration at 60 cm⁻¹. That vibration's kinetic energy is 49% F and 49% O.", "Piezoelectric stress coefficients, with x along a and y in the plane of a and b: e₁₁ = −0.03, e₁₂ = −0.45, e₁₃ = −0.50, e₁₅ = 0.45, e₂₄ = −0.22, e₂₆ = 0.32, e₃₁ = 0.66, e₃₂ = 0.15, e₃₃ = 0.26 and e₃₅ = −0.20 C/m².", "Elastic constants, with the atoms free and no field: C₁₁ = 83.3, C₁₂ = −47.8, C₁₃ = 14.0, C₂₂ = 87.6, C₂₃ = 18.5, C₃₃ = 148, C₄₄ = 59.0, C₅₅ = 52.2, C₆₆ = 79.8, C₁₅ = 27.8, C₂₅ = −23.0, C₃₅ = 17.1 and C₄₆ = −28.8 GPa.", "The longitudinal e is largest in size along (x, y, z) = (−0.70, 0.00, 0.71), at +0.97 C/m². Of that, +0.20 comes from the electrons with the atoms held, and +0.77 from the atoms' shifts, to which the vibration at 121 cm⁻¹ (67% F and 24% O, by kinetic energy) gives +2.26.", "The coupling k² of a plate's longitudinal thickness vibration is too unsure to count as a result, since a strain or a vibration is so soft that a small error in its stiffness would change it by more than a quarter. A shear thickness vibration's k² is too unsure to count as a result, since a small error in the forces would change it by more than a quarter.", "In a film that its substrate holds in the plane, the transverse coefficient e₃₁,f, which is the charge on its faces for a stretch in the plane, is up to 0.84 C/m² in size, with the film's normal along (x, y, z) = (−0.51, 0.69, 0.51). With that normal, e₃₁,f is +0.84 C/m² for a stretch along (x, y, z) = (0.53, 0.72, −0.45), against −0.11 for one across that. Of the +0.84, +0.08 comes from the electrons with the atoms held, and +0.76 from the atoms' shifts, to which the vibration at 121 cm⁻¹ (67% F and 24% O, by kinetic energy) gives +2.71. Its square over the permittivity is too unsure to count as a result, since a small error in the forces would change that by more than a quarter.", "The strain coefficients d are too unsure to count one by one, since together they would change by more than a quarter with C₁₁, C₂₂, … C₆₆ each 1 GPa stiffer and the vibrations stiffer by their likely error. Most of that change comes from the vibrations, the lowest of which is at 60 cm⁻¹. So stiffened, the largest longitudinal d would be 8.3 pC/N, a plate's largest voltage coefficient g would be 20.7 mV m/N and the largest shear coefficient would be 9.5 pC/N. The hydrostatic coefficient is too unsure to count as a result, since a small error in the forces would change it by more than a quarter.", "Those oversensitive figures came out as follows: the longitudinal k² 2.8%, the shear k² 2.6%, e₃₁,f²/ε 2.5 GPa, the largest longitudinal d 16.7 pC/N, a plate's largest g 39.0 mV m/N, the largest shear coefficient 19.0 pC/N and the hydrostatic coefficient 27.2 pC/N.", "The remaining notes are on the crystal's structure and ground state.", "The crystal lies 38 meV per atom above another structure of this formula, one from our own calculations in space group P3_121."]}, "run_times": {"this_property": ["r²SCAN DFPT Γ-point phonons, permittivity and Born charges with their ground state (8 atoms, 72 k-points, further k-points of its own for the field's response): 15 s on 16 vCPUs (Intel Xeon).", "r²SCAN DFPT Γ-point phonons with their ground state (8 atoms, 300 k-points): 40 s on 16 vCPUs (Intel Xeon).", "r²SCAN single point with Berry-phase polarisation, 9 runs (8 atoms, 5×5×5 k-mesh): 9 to 13 s each on 4 vCPUs (Intel Xeon), summing to 95 s.", "Together these used 21 vCPU-minutes."]}}